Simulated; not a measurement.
{"formula": "BaSrNiWO6", "space_group": "F-43m", "property": "relaxed structure and formation energy", "method": {"name": "r²SCAN+U (U = 2.4 eV on Ni and 3 eV on W)", "program": "dft", "known_error": "On oxides and halides with a U in our tests, it missed measured formation enthalpies by 0.03 eV per atom and volumes by 1% on average. Its competing phases and elements may have used any of our builds. Put on one zero, their energies agreed within 0.13 meV per atom in nine of ten, but about one magnetic run in fifty ended in another state."}, "notes": ["A learned potential took the relaxation's first steps, and DFT finished it. No distortion of lower symmetry was looked for, except any that an order of spins or orbitals brings, so the crystal may be unstable against one.", "The values with spin–orbit coupling rest on a further run, with no atom moved and the spins started along c. All the others leave it out.", "The hull is built from a list of measured and predicted phases of these elements, in the same method. Most of those were relaxed by a learned potential and then loosely by DFT, which in a few left the potential's cell as it was.", "The energies of the metals with a U, and of O₂, F₂ and Cl₂, each have a shift that is fitted to measured formation enthalpies.", "The formation energy is relative to bcc Ba, fcc Sr (ferromagnetic in r²SCAN, unlike the real metal; the moments lower that metal by about 8 meV per Sr atom), Ni's fitted energy, W's fitted energy and O₂'s fitted energy.", "Our list of phases has no other structure of this formula, so none was compared.", "The relaxed crystal is itself among the listed phases, one from the Materials Project.", "Its gap is called direct or indirect in the zone of the magnetic cell, which is twice as large as the crystal's primitive cell and folds its bands.", "The formation energy isn't corrected for spin–orbit coupling.", "In our tests on oxides of divalent Mn or Ni, the gap in r²SCAN with a U was mostly too narrow, by up to 1.8 eV.", "r²SCAN+U can choose the wrong magnetic order, or give one to a crystal that really has none."], "structure": {"cell": {"a": 7.997}, "sites": [["Ba", "4a", 0, 0, 0], ["Sr", "4b", 0.5, 0.5, 0.5], ["Ni", "4c", 0.25, 0.25, 0.25], ["W", "4d", 0.75, 0.75, 0.75], ["O", "24g", 0.5098, 0.25, 0.25]], "relaxed_in": "r²SCAN+U (U = 2.4 eV on Ni and 3 eV on W)", "before_relaxation": {"source": "a calculated one from the Materials Project", "space_group": "F-43m", "cell": {"a": 8.11}, "sites": [["Ba", "4a", 0, 0, 0], ["Sr", "4b", 0.5, 0.5, 0.5], ["Ni", "4c", 0.25, 0.25, 0.25], ["W", "4d", 0.75, 0.75, 0.75], ["O", "24g", 0.509, 0.25, 0.25]]}}, "values": {"formation_energy_eV_per_atom": -2.612, "energy_above_hull_meV_per_atom": 11, "band_gap_eV": 3.65, "gap_is_direct": false, "least_direct_gap_eV": 3.74, "density_g_per_cm3": 7.32, "volume_Å3_per_atom": 12.79, "magnetic_order": "antiferromagnetic", "kind_of_order_is_decided_in_this_method": true, "net_moment_μB_per_formula_unit": 0.0, "band_gap_with_spin_orbit_eV": 3.57, "dimensions_of_bonding": 3, "is_polar": false, "nearest_neighbours_Å": {"W–O": 1.92, "Ni–O": 2.08, "Ba–O": 2.83, "Sr–O": 2.83}, "neighbours": {"Ba": "12 O at 2.83 Å [BaO₁₂ cuboctahedron]", "Sr": "12 O at 2.83 Å [SrO₁₂ cuboctahedron]", "Ni": "6 O at 2.08 Å [NiO₆ octahedron]", "W": "6 O at 1.92 Å [WO₆ octahedron]", "O": "1 W at 1.92 Å, 1 Ni at 2.08 Å (W–O–Ni 180°), 2 Sr at 2.83 Å and 2 Ba at 2.83 Å"}, "shortest_distances_of_other_pairs_Å": {"Ba–Ni": 3.46, "Ba–W": 3.46, "Sr–Ni": 3.46, "Sr–W": 3.46, "Ba–Sr": 4.0, "Ni–W": 4.0}, "lowest_mixture_of_other_formulas": [{"formula": "Ba2NiWO6", "space_group": "Fm-3m", "share_of_atoms": 0.5, "formation_energy_eV_per_atom": -2.617, "structure_is_from": "the Materials Project"}, {"formula": "Sr2NiWO6", "space_group": "I4/m", "share_of_atoms": 0.5, "formation_energy_eV_per_atom": -2.628, "structure_is_from": "the Materials Project"}], "energy_above_that_mixture_meV_per_atom": 11}, "notes_on_the_results": {"notes": ["Through its 12 O, Ba shares faces with 6 Sr, 4 Ni and 4 W, and corners with 12 Ba. Through its 12 O, Sr shares faces with 6 Ba, 4 Ni and 4 W, and corners with 12 Sr. Through its 6 O, Ni shares faces with 4 Ba and 4 Sr, and corners with 6 W. Through its 6 O, W shares faces with 4 Ba and 4 Sr, and corners with 6 Ni.", "Occupations of the d shells' natural orbitals, out of 1 for each spin, with U = 2.4 eV on Ni and 3 eV on W: Ni, majority 1.00 × 3, 0.99 × 2 and minority 0.99 × 3, 0.13 × 2; W, 0.39 × 2, 0.36 × 3 in both spins."]}, "run_times": {"relaxation_and_ground_state": ["r²SCAN+U single point, 8 runs: from 6 s (10 atoms, 4×4×4 k-mesh, light settings) to 1.7 min (20 atoms, 256 k-points, spin-polarised) on 4 vCPUs (Intel Xeon), summing to 3.7 min.", "r²SCAN+U relaxation (10 atoms, 4×4×4 k-mesh, spin-polarised, 5 steps): 14 s on 4 vCPUs (Intel Xeon 6975P-C).", "r²SCAN+U single point with band energies (20 atoms, 256 k-points, bands at 46 k-points, spin-polarised): 28 s on 16 vCPUs (AMD EPYC).", "r²SCAN+U single point with band energies, 3 runs (20 atoms, spin-polarised): from 32 s (36 k-points, bands at 9 k-points) to 2.1 min (256 k-points, bands at 26 k-points) on 4 vCPUs (Intel Xeon), summing to 4.6 min.", "r²SCAN+U+SOC single point with band energies (20 atoms, 36 k-points, bands at 9 k-points): 4.9 min on 4 vCPUs (Intel Xeon Platinum 8375C).", "Together these used 61 vCPU-minutes."]}}